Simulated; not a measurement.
{"formula": "Nd3UO6Cl3", "space_group": "P6_3/m", "property": "infrared spectrum", "method": {"name": "r²SCAN, from the harmonic vibrations at Γ and the Born charges", "program": "our DFT code", "known_error": "In our tests of r²SCAN on 200 measured infrared and Raman lines of 41 crystals, half of the frequencies were within 1.6% and nine in ten within 7%, soft ones worst, but no intensity was compared with a measurement; none of those tests used our PAW files with 4f in the core."}, "notes": ["By symmetry, the optical modes are 7Ag + 5E1g + 8E2g, seen in Raman spectra alone; 5Au + 7E1u, seen in infrared spectra alone; and 6Bg + 7Bu + 5E2u, seen in neither.", "Only a few kinds of bond are examined in naming a mode's motion, so it may also stretch others.", "The lines are at their harmonic, transverse frequencies. Stability away from Γ wasn't calculated. Intensities are areas, averaged over directions and for a mole of the formula as it's written. A relative one has the largest as 100, and is null where symmetry forbids the line. Brackets give the direction of the field that is absorbed. Only the main shares of the kinetic energy are given.", "In our test on UO₂F₂, two programs' U–O stretches differed by 5 to 7%.", "The values leave out spin–orbit coupling.", "The remaining notes are on the crystal's structure and ground state.", "Nd is calculated as trivalent, with its 4f electrons held in the core, so their moment and levels are left out. Its PAW file is pslibrary's, regenerated with an added f projector that was set by agreement with VASP.", "Where empty 5f levels set the gap, that in r²SCAN can be far narrower than a hybrid functional's, and we haven't tested it against measurement.", "With spin–orbit coupling a gap in r²SCAN is usually too narrow, so it needn't be nearer the real one than the gap without.", "The ground state's values with spin–orbit coupling are our DFT code's without it, plus the changes that VASP finds in r²SCAN, since our DFT code can't add it with our PAW files that hold 4f electrons in the core."], "caution": "Some of these results are doubtful; see the notes after them.", "structure": {"cell": {"a": 9.412, "c": 5.552}, "sites": [["Nd", "6h", 0.4047, 0.0905, 0.25], ["U", "2c", "1/3", "2/3", 0.25], ["O", "12i", 0.151, 0.5164, 0.006], ["Cl", "6h", 0.0587, 0.8104, 0.25]], "relaxed_in": "r²SCAN", "starting_structure": "a calculated one from the Materials Project"}, "values": {"infrared_active_lines": 12, "strongest_line_cm-1": 521, "its_intensity_km_per_mol": 2164, "total_intensity_km_per_mol": 9618, "highest_polar_longitudinal_frequency_cm-1": 601, "lines": [{"frequency_cm-1": 72, "symmetry": "E2g", "relative_intensity": null, "raman_active": true, "kinetic_energy": "Nd 49%, U 45%"}, {"frequency_cm-1": 74, "symmetry": "Bg", "relative_intensity": null, "raman_active": false, "kinetic_energy": "Nd 49%, U 44%"}, {"frequency_cm-1": 84, "symmetry": "E1u (⊥ c)", "relative_intensity": 20, "raman_active": false, "kinetic_energy": "Nd 58%, Cl 25%"}, {"frequency_cm-1": 84, "symmetry": "E2u", "relative_intensity": null, "raman_active": false, "kinetic_energy": "Nd 85%"}, {"frequency_cm-1": 87, "symmetry": "Bu", "relative_intensity": null, "raman_active": false, "kinetic_energy": "Nd 89%"}, {"frequency_cm-1": 93, "symmetry": "Ag", "relative_intensity": null, "raman_active": true, "kinetic_energy": "Nd 96%"}, {"frequency_cm-1": 102, "symmetry": "E2g", "relative_intensity": null, "raman_active": true, "kinetic_energy": "Nd 75%, Cl 23%"}, {"frequency_cm-1": 108, "symmetry": "E1g", "relative_intensity": null, "raman_active": true, "kinetic_energy": "Nd 82%, Cl 15%"}, {"frequency_cm-1": 113, "symmetry": "Au (∥ c)", "relative_intensity": 1, "raman_active": false, "kinetic_energy": "Cl 57%, O 27%, U 16%"}, {"frequency_cm-1": 121, "symmetry": "E2g", "relative_intensity": null, "raman_active": true, "kinetic_energy": "Cl 72%, Nd 25%"}, {"frequency_cm-1": 134, "symmetry": "E1u (⊥ c)", "relative_intensity": 13, "raman_active": false, "kinetic_energy": "Cl 45%, Nd 33%, U 20%"}, {"frequency_cm-1": 135, "symmetry": "Au (∥ c)", "relative_intensity": 30, "raman_active": false, "kinetic_energy": "Nd 41%, Cl 28%, O 20%"}, {"frequency_cm-1": 140, "symmetry": "Bu", "relative_intensity": null, "raman_active": false, "kinetic_energy": "Nd 50%, Cl 38%"}, {"frequency_cm-1": 145, "symmetry": "E1g", "relative_intensity": null, "raman_active": true, "kinetic_energy": "Cl 82%, Nd 16%"}, {"frequency_cm-1": 145, "symmetry": "Ag", "relative_intensity": null, "raman_active": true, "kinetic_energy": "Nd 57%, Cl 43%"}, {"frequency_cm-1": 149, "symmetry": "Bg", "relative_intensity": null, "raman_active": false, "kinetic_energy": "Nd 35%, O 34%, U 23%"}, {"frequency_cm-1": 150, "symmetry": "Bu", "relative_intensity": null, "raman_active": false, "kinetic_energy": "Cl 75%, Nd 18%"}, {"frequency_cm-1": 154, "symmetry": "E1u (⊥ c)", "relative_intensity": 26, "raman_active": false, "kinetic_energy": "Nd 53%, U 22%, Cl 19%"}, {"frequency_cm-1": 159, "symmetry": "E2g", "relative_intensity": null, "raman_active": true, "kinetic_energy": "Nd 45%, U 41%"}, {"frequency_cm-1": 177, "symmetry": "E2u", "relative_intensity": null, "raman_active": false, "kinetic_energy": "Cl 91%"}, {"frequency_cm-1": 187, "symmetry": "Ag", "relative_intensity": null, "raman_active": true, "kinetic_energy": "Cl 73%, Nd 25%"}, {"frequency_cm-1": 188, "symmetry": "Ag", "relative_intensity": null, "raman_active": true, "kinetic_energy": "Cl 79%, Nd 21%"}, {"frequency_cm-1": 189, "symmetry": "Bu", "relative_intensity": null, "raman_active": false, "kinetic_energy": "Cl 61%, Nd 33%"}, {"frequency_cm-1": 191, "symmetry": "Bg", "relative_intensity": null, "raman_active": false, "kinetic_energy": "Cl 80%"}, {"frequency_cm-1": 197, "symmetry": "E1u (⊥ c)", "relative_intensity": 25, "raman_active": false, "kinetic_energy": "Cl 93%"}, {"frequency_cm-1": 199, "symmetry": "E1g", "relative_intensity": null, "raman_active": true, "kinetic_energy": "O 96%", "motion": "turns UO₆ groups"}, {"frequency_cm-1": 200, "symmetry": "E2g", "relative_intensity": null, "raman_active": true, "kinetic_energy": "Cl 90%"}, {"frequency_cm-1": 206, "symmetry": "E2u", "relative_intensity": null, "raman_active": false, "kinetic_energy": "O 85%", "motion": "turns UO₆ groups"}, {"frequency_cm-1": 232, "symmetry": "Au (∥ c)", "relative_intensity": 1, "raman_active": false, "kinetic_energy": "O 62%, U 27%", "motion": "bends UO₆ groups"}, {"frequency_cm-1": 296, "symmetry": "Bg", "relative_intensity": null, "raman_active": false, "kinetic_energy": "O 75%", "motion": "bends UO₆ groups"}, {"frequency_cm-1": 304, "symmetry": "Bu", "relative_intensity": null, "raman_active": false, "kinetic_energy": "O 68%, Cl 22%", "motion": "turns UO₆ groups"}, {"frequency_cm-1": 309, "symmetry": "E1u (⊥ c)", "relative_intensity": 87, "raman_active": false, "kinetic_energy": "O 85%", "motion": "bends UO₆ groups"}, {"frequency_cm-1": 329, "symmetry": "E2u", "relative_intensity": null, "raman_active": false, "kinetic_energy": "O 98%", "motion": "bends UO₆ groups"}, {"frequency_cm-1": 330, "symmetry": "Ag", "relative_intensity": null, "raman_active": true, "kinetic_energy": "O 98%", "motion": "turns UO₆ groups"}, {"frequency_cm-1": 343, "symmetry": "Au (∥ c)", "relative_intensity": 80, "raman_active": false, "kinetic_energy": "O 86%", "motion": "bends UO₆ groups"}, {"frequency_cm-1": 351, "symmetry": "Bg", "relative_intensity": null, "raman_active": false, "kinetic_energy": "O 84%", "motion": "bends UO₆ groups"}, {"frequency_cm-1": 364, "symmetry": "E1g", "relative_intensity": null, "raman_active": true, "kinetic_energy": "O 99%", "motion": "bends UO₆ groups"}, {"frequency_cm-1": 399, "symmetry": "E2g", "relative_intensity": null, "raman_active": true, "kinetic_energy": "O 91%", "motion": "bends UO₆ groups"}, {"frequency_cm-1": 406, "symmetry": "E2u", "relative_intensity": null, "raman_active": false, "kinetic_energy": "O 98%", "motion": "stretches U–O antisymmetrically"}, {"frequency_cm-1": 415, "symmetry": "E2g", "relative_intensity": null, "raman_active": true, "kinetic_energy": "O 98%", "motion": "bends UO₆ groups"}, {"frequency_cm-1": 469, "symmetry": "Ag", "relative_intensity": null, "raman_active": true, "kinetic_energy": "O 100%", "motion": "bends UO₆ groups"}, {"frequency_cm-1": 471, "symmetry": "E1u (⊥ c)", "relative_intensity": 3, "raman_active": false, "kinetic_energy": "O 96%", "motion": "bends UO₆ groups"}, {"frequency_cm-1": 483, "symmetry": "E1g", "relative_intensity": null, "raman_active": true, "kinetic_energy": "O 99%", "motion": "stretches U–O antisymmetrically"}, {"frequency_cm-1": 499, "symmetry": "Au (∥ c)", "relative_intensity": 58, "raman_active": false, "kinetic_energy": "O 95%", "motion": "stretches U–O antisymmetrically"}, {"frequency_cm-1": 513, "symmetry": "Bu", "relative_intensity": null, "raman_active": false, "kinetic_energy": "O 99%", "motion": "bends UO₆ groups"}, {"frequency_cm-1": 521, "symmetry": "E1u (⊥ c)", "relative_intensity": 100, "raman_active": false, "kinetic_energy": "O 93%", "motion": "stretches U–O antisymmetrically"}, {"frequency_cm-1": 546, "symmetry": "Bg", "relative_intensity": null, "raman_active": false, "kinetic_energy": "O 95%", "motion": "stretches U–O antisymmetrically"}, {"frequency_cm-1": 588, "symmetry": "E2g", "relative_intensity": null, "raman_active": true, "kinetic_energy": "O 93%", "motion": "stretches U–O antisymmetrically"}, {"frequency_cm-1": 707, "symmetry": "Bu", "relative_intensity": null, "raman_active": false, "kinetic_energy": "O 99%", "motion": "stretches U–O symmetrically"}, {"frequency_cm-1": 713, "symmetry": "Ag", "relative_intensity": null, "raman_active": true, "kinetic_energy": "O 100%", "motion": "stretches U–O symmetrically"}]}, "ground_state": {"method": "r²SCAN", "program": "our DFT code", "energy_above_hull_meV_per_atom": 0, "magnetic_order_without_4f_moments": "none"}, "notes_on_the_results": {"notes": ["The second strongest line, at 309 cm⁻¹, is 87% as strong as the strongest, so a small error could make them change places.", "The Born charges, as means over directions and each element's atoms, are 4.26 for Nd, 6.33 for U, −2.47 for O and −1.43 for Cl. A line's dipole needn't follow from the mean Born charges, since their principal values run from −3.65 to −1.80 for O and from −1.89 to −0.98 for Cl.", "The remaining notes are on the crystal's structure and ground state.", "The ground state's band edges weren't searched for again with spin–orbit coupling, so its gap with that may be too wide."]}, "run_times": {"this_property": ["Our DFT code, r²SCAN DFPT Γ-point phonons, permittivity and Born charges with their ground state (26 atoms, 45 k-points, 96-point k-mesh for the field's response in a reduced basis): 18 min on 16 vCPUs (Intel Xeon)."]}}